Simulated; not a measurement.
{"formula": "DyPdPb", "space_group": "P-62m", "property": "orbital make-up of the electronic states", "method": {"name": "r²SCAN, with Löwdin's projections of the states", "program": "our DFT code", "known_error": "In our tests on 61 crystals, our DFT code and VASP agreed within 0.05 eV on a centre and 1 point on a share nine times in ten, but another choice of orbitals often changes a share by 10 to 60% of itself, and typically moves a centre by 0.1 eV, or by 0.3 for an early metal's d and 0.7 for a metal's p."}, "notes": ["Our DFT code projects the states on free atoms' orbitals, made orthogonal by Löwdin's method, and our own script averages over energy, so counts and shares are approximate.", "A shell's centre is the mean energy of the middle 80% of its filled states, over all its element's atoms, and its marks are the means around their 10% and 90% points. Its count includes its share of the bonds, so a formally empty shell has one too.", "Energies are from the Fermi level, and states are counted down to −12 eV, or −17 for Dy 5d, Pb 6s and Pb 6p. A shell may have gaps between its marks, so its centre is a mean and needn't be a level. Weight in a distant band can pull a mark far out, and the centre too.", "Densities of states are of both spins, and are converged to about 5%, except beside narrow peaks and in dips. Those at the Fermi level are averaged over about 0.1 eV, so beside a steep edge they take in its tail.", "The rest of the states lies in shells that aren't named, such as most elements' outer s, or in no orbital, as between the atoms. Most metals' empty p shells aren't projected on, so their neighbours' counts and shares take in part of that weight.", "The d shell of Dy is wide enough to take in part of the neighbours' states, so its weight in the filled states and at the Fermi level can be too high.", "These states are calculated without spin–orbit coupling, which would split Pb 6p.", "The remaining notes are on the crystal's structure and ground state.", "Dy is calculated as trivalent, with its 4f electrons held in the core, so their moment and levels are left out. Its PAW file is pslibrary's, regenerated with an added f projector that was set by agreement with VASP.", "The ground state's values with spin–orbit coupling are our DFT code's without it, plus the changes that VASP finds in r²SCAN, since our DFT code can't add it with our PAW files that hold 4f electrons in the core."], "caution": "The crystal's structure or ground state is in some doubt; see the notes after the results.", "values": {"filled_shells": {"Dy 5d": {"electrons_per_atom": 2.0, "centre_eV": -2.48, "lower_mark_eV": -6.8, "upper_mark_eV": -0.4}, "Pd 4d": {"electrons_per_atom": 9.3, "centre_eV": -3.49, "lower_mark_eV": -4.4, "upper_mark_eV": -2.4}, "Pb 6s": {"electrons_per_atom": 1.5, "centre_eV": -9.23, "lower_mark_eV": -10.4, "upper_mark_eV": -4.7}, "Pb 6p": {"electrons_per_atom": 2.8, "centre_eV": -2.82, "lower_mark_eV": -5.1, "upper_mark_eV": -0.7}}, "states_at_the_fermi_level_per_eV_per_atom": 0.29, "mean_states_per_eV_per_atom_in_ranges_from_the_fermi_level": {"−1.5 to 0 eV": 0.47, "−0.3 to 0 eV": 0.38, "0 to 0.3 eV": 0.28, "0 to 1.5 eV": 0.54}, "shares_at_the_fermi_level_percent": {"Dy 5d": 41, "Pb 6p": 26, "Pd 4d": 13, "Pb 6s": 4, "the rest": 17}, "states_at_the_fermi_level_per_eV_per_atom_of_its_element": {"Dy 5d": 0.35, "Pd 4d": 0.11, "Pb 6s": 0.032, "Pb 6p": 0.22}}, "structure": {"cell": {"a": 7.801, "c": 3.833}, "sites": [["Dy", "3f", 0.3982, 0, 0], ["Pd", "1a", 0, 0, 0], ["Pd", "2d", "1/3", "2/3", 0.5], ["Pb", "3g", 0.7314, 0, 0.5]], "relaxed_in": "r²SCAN", "starting_structure": "a calculated one from the Materials Project"}, "ground_state": {"method": "r²SCAN", "program": "our DFT code", "energy_above_hull_meV_per_atom": 0, "magnetic_order_without_4f_moments": "none"}, "notes_on_the_results": {"notes": ["Within 1.5 eV of the Fermi level the density of states, per eV and atom and averaged over about 0.1 eV, is highest (0.83) at +1.00 eV. Within 1.5 eV of the Fermi level it is lowest (0.26) at +0.10 eV.", "The remaining notes are on the crystal's structure and ground state.", "Learned potentials relaxed some other structures of this formula and put them higher, and DFT didn't calculate them, so one may still be lower."]}, "run_times": {"this_property": ["Our DFT code, r²SCAN single point with density of states (9 atoms, 324 k-points, 1,700-point k-mesh for the density of states): 29 s on 16 vCPUs (AMD EPYC)."]}}